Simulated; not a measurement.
{"formula": "C10H7Cu3I2N2S", "space_group": "C2/m", "property": "effective masses", "method": {"name": "r²SCAN+rVV10 without spin–orbit coupling or phonons, as the bare bands' conductivity masses, averaged over each edge's carriers at 300 K", "program": "The DFT code and BoltzTraP2 26.3.1"}, "notes": ["The layers lie in the ab plane.", "A carrier's mass is the harmonic mean over directions.", "The distance to the next band is the least at one k-point, among the states within 0.1 eV of the edge.", "Spin–orbit coupling on its heavy atoms can change the masses markedly.", "Coordinates of k are in the reciprocal axes of the conventional cell.", "The remaining notes are on the crystal's structure and ground state.", "r²SCAN binds monovalent Cu in halides too weakly against divalent Cu and the metal, by 0.3 to 0.5 eV for each Cu atom in our tests against measurement. So it makes the real CuCl, CuBr and CuI unstable, and halides with less Cu too stable.", "r²SCAN+rVV10 puts Cu's and Ag's filled d levels too high, so such a compound's gap is typically 0.6 to 1.1 eV too narrow, and can close."], "caution": "Some of these results are doubtful; see the notes after them.", "structure": {"cell": {"a": 12.186, "b": 9.371, "c": 11.899, "beta": 106.03}, "sites": [["Cu", "4i", 0.044, 0, 0.9129], ["Cu", "8j", 0.1852, 0.1977, 0.9002], ["C", "4i", 0.2983, 0, 0.1282], ["C", "4i", 0.3387, 0, 0.366], ["C", "4i", 0.3579, 0, 0.4935], ["C", "4i", 0.3973, 0, 0.7376], ["C", "8j", 0.1122, 0.3719, 0.3232], ["C", "8j", 0.1315, 0.3716, 0.4437], ["C", "8j", 0.1691, 0.3747, 0.6989], ["N", "8j", 0.1887, 0.3736, 0.8152], ["H", "4i", 0.4132, 0, 0.8318], ["H", "8j", 0.1024, 0.2713, 0.2765], ["H", "8j", 0.1366, 0.2695, 0.4876], ["H", "8j", 0.1584, 0.2701, 0.6586], ["S", "4i", 0.2686, 0, 0.9773], ["I", "4g", 0, 0.2387, 0], ["I", "4i", 0.0434, 0, 0.6973]], "relaxed_in": "r²SCAN+rVV10", "starting_structure": "a measured one from the Crystallography Open Database"}, "values": {"electron_mass_mₑ": 4.0, "electron_masses_by_direction_mₑ": {"along [10−1]": 1.9, "at 2° from [101]": 8.8, "along b": 9.8}, "electron_mass_within_layers_mₑ": 4.1, "electron_density_of_states_mass_mₑ": 5.2, "effective_density_of_conduction_states_at_300_K_per_cm3": 2.9e+20, "conduction_bottom_at": "near k = (0, 0.17, 0)", "distance_to_the_next_conduction_band_eV": 0.02, "hole_mass_mₑ": 2.3, "hole_masses_by_direction_mₑ": {"at 2° from a": 1.4, "along b": 1.9, "at 2° from the normal to the ab plane": 28}, "hole_mass_within_layers_mₑ": 1.6, "hole_density_of_states_mass_mₑ": 4.1, "effective_density_of_valence_states_at_300_K_per_cm3": 2.1e+20, "valence_top_at": "zone-boundary point k = (0.5, 0.5, 0)", "distance_to_the_next_valence_band_eV": 0.14}, "ground_state": {"method": "r²SCAN+rVV10", "program": "dft", "energy_above_hull_meV_per_atom": 227, "magnetic_order": "none"}, "notes_on_the_results": {"on_the_method": {"known_error": "We have no test on bands as narrow as its electrons', whose masses depend strongly on the functional, and whose real carriers often hop as small polarons, while in our tests the holes' masses of nine semiconductors were 13% off HSE06's."}}, "run_times": {"this_property": ["r²SCAN+rVV10 single point with band energies, 6 runs (50 atoms, 16 k-points): from 9 s (bands at 1 k-point) to 2.1 min (bands at 320 k-points) on 16 vCPUs (AMD EPYC), summing to 7.5 min.", "BoltzTraP2, band interpolation and Boltzmann transport (50 atoms, 9 bands, 473 irreducible k-points): 4 s on 4 vCPUs (Intel Xeon).", "Together these used 2.0 vCPU-hours."]}}